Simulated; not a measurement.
{"formula": "Mg5Bi", "space_group": "Cmmm", "property": "optical response and colour of a metal", "method": {"name": "r²SCAN", "program": "dft", "known_error": "In our tests on 21 metals, its reflectance near 633 nm missed the measured one by 4 percentage points in the median, but by 19 to 28 in copper, TiN and AuAl₂, and in an earlier test by 38 in VN."}, "notes": ["The spectrum is that of independent particles, without local fields or spin–orbit coupling. The free electrons' damping isn't calculated, but taken as 0.1 eV. The transitions between bands are smeared by 0.1 eV, and their lifetimes, which would smooth peaks and dips, are left out.", "A reflectance is a flat surface's at normal incidence, and the colour is that of its mirror reflection in daylight. They and ε are means over polarisations. The film is free-standing and has that mean ε, and the sunlight is AM1.5G. The sphere is far smaller than the wavelength, and a value for a range is a mean over photon energy. The dip is the lowest clear local minimum from 390 to 750 nm, and its place is only rough.", "The lowest plasmon is taken as the first energy at which ε₁ rises through zero with an ε₂ under 2, or under 5 if that zero is sharp. The strongest peak of energy loss can lie far higher. Over 8 eV ε₁ often grazes zero, so the plasmon can be many eV wide, and another zero could have counted. Its energy hasn't been tested against measurement."], "caution": "The crystal's structure or ground state is in some doubt; see the notes after the results.", "structure": {"cell": {"a": 4.459, "b": 14.111, "c": 4.505}, "sites": [["Mg", "2a", 0, 0, 0], ["Mg", "4i", 0, 0.3278, 0], ["Mg", "4j", 0, 0.1698, 0.5], ["Bi", "2c", 0.5, 0, 0.5]], "relaxed_in": "r²SCAN", "starting_structure": "a calculated one from the Alexandria database"}, "values": {"unscreened_plasma_energy_of_free_electrons_eV": 6.8, "least_unscreened_plasma_energy_over_polarisations_eV": 6.74, "polarisation_of_plasmon_and_onset": "none, as they are those of the mean ε", "lowest_plasmon_eV": 11.67, "interband_onset_eV": null, "reflectance_percent": {"450 nm": 75, "550 nm": 73, "633 nm": 73, "650 nm": 73}, "permittivity_at_633_nm": {"ε1": -18, "ε2": 20}, "dip_in_reflectance": {"wavelength_nm": 670, "reflectance_percent": 72}, "interband_ε2": {"0.5 eV": 75, "0.75 eV": 47, "1 eV": 51, "1.25 eV": 35, "1.5 eV": 24, "2 eV": 19, "3 eV": 8.8, "5 eV": 2.0}, "plasmonic_quality_−ε1/ε2_at_633_nm": 0.87, "colour_CIELAB": {"L*": 89, "a*": 0, "b*": -1, "C*": 1}, "sunlight_absorbed_by_an_opaque_piece_percent": 22, "daylight_through_a_10_nm_film_percent": 19, "width_of_hyperbolic_range_eV": 0.0, "absorption_of_a_small_sphere_in_water_um2_per_um3": {"400 to 700 nm": 11, "700 to 1350 nm": 2.7}, "mean_interband_ε2_from_800_to_2500_nm": 44}, "ground_state": {"method": "r²SCAN", "program": "dft", "energy_above_hull_meV_per_atom": 74, "magnetic_order": "none"}, "notes_on_the_results": {"notes": ["The free electrons' plasma energy is 6.80 eV (6.8 along a, 6.7 along b and 6.9 along c). With the transitions between bands, the lowest plasmon lies at 11.67 eV, where the mean ε₁ rises through zero and ε₂, with the free electrons' part, is 0.16.", "The mean ε₂ of the transitions between bands is already over 1 at 0.3 eV, the lowest energy that is looked at, so no onset is given. A clear window, in which it stays under 1 just above the plasmon, is looked for only where the plasmon lies under 5 eV.", "At 633 nm, by axis, ε is −14 + 22i along a, −25 + 17i along b and −13 + 22i along c. Depending on the polarisation, it reflects 70% along a, 81% along b and 69% along c, a contrast of 12 points.", "The absorption of a small sphere of it in water has no strong, clear peak between 0.5 and 5 eV, but rises to 165 μm² per μm³ by 5 eV. The sphere's plasmon needs ε₁ near −3.5 and a small ε₂.", "The remaining notes are on the crystal's structure and ground state.", "Learned potentials relaxed some other structures of this formula and put them higher, and DFT didn't calculate them, so one may still be lower."]}, "run_times": {"this_property": ["r²SCAN single point with independent-particle optics (6 atoms, 400 k-points, 100-point k-mesh for the optics, 76 bands, k·p interpolation between the k-points): 46 s on 4 vCPUs (AMD EPYC)."]}}